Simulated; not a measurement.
{"formula": "CaB6", "space_group": "Pm-3m", "property": "relaxed structure and ground state", "method": {"name": "RPBE", "program": "dft", "in_general": "The crystal is relaxed with density functional theory in a plane-wave PAW code, using RPBE, a GGA functional, with spin. DFT starts from a learned potential's guess (PET-MAD or PET-OMat) where that lies near the starting structure, and from the starting structure too where the guess goes far. A few collinear magnetic orders are tried wherever a moment survives, and the relaxation keeps the starting symmetry unless such an order lowers it. All this is at 0 K, for perfectly ordered crystals, without zero-point energy, spin–orbit coupling, a Hubbard U or long-range dispersion forces."}, "structure": {"cell": {"a": 4.179}, "sites": [["Ca", "1a", 0, 0, 0], ["B", "6f", 0.202, 0.5, 0.5]], "relaxed_in": "RPBE", "starting_structure": "a measured one from the Crystallography Open Database", "before_relaxation": {"space_group": "Pm-3m", "cell": {"a": 4.15}, "sites": [["Ca", "1a", 0, 0, 0], ["B", "6f", 0.2, 0.5, 0.5]]}}, "values": {"volume_Å3_per_atom": 10.42, "density_g_per_cm3": 2.39, "formation_energy_eV_per_atom": -0.409, "band_gap_eV": 0.0, "magnetic_order": "none"}, "measured": ["Measured at an unlisted temperature: a = 4.150 Å (Zeitschrift für Physikalische Chemie, Abteilung B: Chemie der Elementarprozesse, Aufbau der Materie 19, 314, 1932; COD 1010302). Cells that old were often given in kX units, and so may be 0.2% too short. The relaxed volume is 2.1% larger. In the measured cell, the relaxed fractional coordinates put every atom within 0.01 Å of its measured place."], "notes_on_the_results": {"notes": ["Relaxed CaB₆: space group Pm-3m, 7 atoms in the primitive cell, 10.42 Å³ per atom, 2.39 g/cm³", "Neighbours: Ca has 24 B at 3.07 Å. B has 5 B (1 at 1.69 and 4 at 1.76 Å) and 4 Ca at 3.07 Å.", "Formation energy: −0.409 eV per atom, from fcc Ca (space group Fm-3m) and α-rhombohedral B (space group R-3m).", "Magnetism: no moments survive from a start with parallel spins.", "Band gap (RPBE): none, or under 0.05 eV, as the valence and conduction bands touch or nearly do. The density of states at the Fermi level, averaged over about 0.1 eV, is under 0.02 per eV per atom."]}, "run_times": {"this_calculation": ["RPBE single point, 3 runs (7 atoms): from 2 s (256 k-points, spin-polarised, light settings) to 3 s (128 k-points, spin-polarised) on 4 vCPUs, summing to 7 s.", "RPBE relaxation, 3 runs (7 atoms): from 6 s (500 k-points, 4 steps) to 8 s (500 k-points, 5 steps) on 4 vCPUs, summing to 21 s.", "RPBE single point with band energies, 4 runs (7 atoms, 500 k-points): from 3 s (bands at 31 k-points) to 9 s (bands at 340 k-points) on 4 vCPUs (Intel Xeon), summing to 23 s.", "Together these used 3.4 vCPU-minutes."]}}